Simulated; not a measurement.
{"formula": "W6Mo5Cr", "space_group": "P-1", "property": "Bader charges", "method": {"name": "r²SCAN, with Bader's analysis of the density", "program": "our DFT code", "known_error": "In our tests on over 100 crystals, our DFT code's and VASP's mean charges of an element differed by 0.01 e in the median, and by about 0.3 e at most, in perchlorates, where our DFT code's match a calculation with all the electrons."}, "notes": ["A Bader charge is not an oxidation state: in a salt it's usually smaller, and in an alloy it also counts how the atoms share the space.", "Our own script averages the atoms' charges, and gives any maximum of the density on a bond between two like atoms of a non-metal or metalloid to those atoms.", "Electrons between the atoms, as in an electride, count as an atom's unless the density has a maximum there.", "The values leave out spin–orbit coupling.", "The remaining notes are on the crystal's structure and ground state.", "r²SCAN puts the magnetic metals Cr, Fe and Co too low in energy beside many of their compounds, so one that has been made can seem unstable, most of all where that element is among its competing phases."], "values": {"mean_charges_e": {"W": -0.13, "Mo": 0.09, "Cr": 0.35}, "mean_basin_volumes_Å3": {"W": 16.4, "Mo": 15.1, "Cr": 11.5}}, "structure": {"cell": {"a": 5.202, "b": 5.443, "c": 6.839, "alpha": 82.48, "beta": 78.12, "gamma": 79.89}, "sites": [["W", "2i", 0.1653, 0.5827, 0.3301], ["W", "2i", 0.1658, 0.0844, 0.3317], ["W", "2i", 0.4977, 0.2522, 0.0001], ["Mo", "1a", 0, 0, 0], ["Mo", "2i", 0.331, 0.6652, 0.6695], ["Mo", "2i", 0.3321, 0.1677, 0.6682], ["Cr", "1c", 0, 0.5, 0]], "relaxed_in": "r²SCAN", "starting_structure": "a calculated one from the Alexandria database"}, "ground_state": {"method": "r²SCAN", "program": "our DFT code", "energy_above_hull_meV_per_atom": 57, "magnetic_order": "none"}, "run_times": {"this_property": ["Our DFT code, r²SCAN single point with Bader charges (12 atoms, 528 k-points): 99 s on 16 vCPUs (Intel Xeon)."]}}